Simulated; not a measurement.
{"formula": "TiV2Mo2", "space_group": "Cmcm", "property": "magnetic moments under pressure", "method": {"name": "r²SCAN, from cells of slightly less and more volume with the shape and atoms relaxed, at 0 K", "program": "dft", "known_error": "In our tests of r²SCAN on three strongly magnetic metals, the net moment's fall with pressure was within 12% of the measured one in two of them, but three times too small in YFe₂, and in 29 crystals whose d ln m/d ln V was 1 or more, another meta-GGA found no magnetic order in half, and typically differed by a factor of two in the rest."}, "caution": "The crystal's structure or ground state is in some doubt; see the notes after the results.", "values": {"log_moment_slope_with_log_volume": 12.7, "hydrostatic_bulk_modulus_GPa": 196}, "structure": {"cell": {"a": 4.225, "b": 15.38, "c": 4.533}, "sites": [["Ti", "4c", 0, 0.1474, 0.25], ["V", "4c", 0, 0.3465, 0.25], ["V", "4c", 0, 0.9545, 0.25], ["Mo", "4c", 0, 0.5467, 0.25], ["Mo", "4c", 0, 0.7541, 0.25]], "relaxed_in": "r²SCAN", "starting_structure": "a calculated one from the Alexandria database"}, "ground_state": {"method": "r²SCAN", "program": "dft", "energy_above_hull_meV_per_atom": 45, "magnetic_order": "ferromagnetic", "kind_of_order_is_decided_in_this_method": false}, "notes_on_the_results": {"notes": ["With 2% less and more volume (steps of 0.02 in ln V), and the shape and atoms relaxed, in the same magnetic order, the pressure changes by +4.08 and −3.75 GPa, which is a bulk modulus of 196 GPa. Each 1% of volume changes a by 0.30%, b by 0.36% and c by 0.34%.", "The integral of the spin density's size, which is 0.11 μB per atom, changes by −19.94% when squeezed and by +30.91% when stretched, so d ln m/d ln V is 12.71. The net moment changes by −0.033 and +0.051 μB per formula unit.", "The remaining notes are on the crystal's structure and ground state.", "The magnetic order is undecided, since the lowest states are too close to rank with confidence. DFT often gives a metal weak moments that the real one lacks, so this one's may not be real."]}, "run_times": {"this_property": ["r²SCAN relaxation in a fixed cell, 9 runs (10 atoms, 576 k-points, spin-polarised): from 18 s (2 steps) to 3.6 min (5 steps) on 16 vCPUs, summing to 11 min."]}}